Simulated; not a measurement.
{"formula": "Sr4Au3Sn", "space_group": "Pmm2", "property": "orbital make-up of the electronic states", "method": {"name": "r²SCAN, with Löwdin's projections of the states", "program": "our DFT code", "known_error": "In our tests on 61 crystals, our DFT code and VASP agreed within 0.05 eV on a centre and 1 point on a share nine times in ten, but another choice of orbitals often changes a share by 10 to 60% of itself, and typically moves a centre by 0.1 eV, or by 0.3 for an early metal's d and 0.7 for a metal's p."}, "notes": ["Our DFT code projects the states on free atoms' orbitals, made orthogonal by Löwdin's method, and our own script averages over energy, so counts and shares are approximate.", "A shell's centre is the mean energy of the middle 80% of its filled states, over all its element's atoms, and its marks are the means around their 10% and 90% points. Its count includes its share of the bonds, so a formally empty shell has one too.", "Energies are from the Fermi level, and states are counted down to −12 eV, or −17 for Sn 5s and Sn 5p. A shell may have gaps between its marks, so its centre is a mean and needn't be a level. Weight in a distant band can pull a mark far out, and the centre too.", "Densities of states are of both spins, and are converged to about 5%, except beside narrow peaks and in dips. Those at the Fermi level are averaged over about 0.1 eV, so beside a steep edge they take in its tail.", "The rest of the states lies in shells that aren't named, such as most elements' outer s, or in no orbital, as between the atoms. Most metals' empty p shells aren't projected on, so their neighbours' counts and shares take in part of that weight.", "The empty d shell of Sr is projected on for the shares, and not for the counts.", "The d shell of Sr is wide enough to take in part of the neighbours' states, so its weight at the Fermi level can be too high.", "These states are calculated without spin–orbit coupling, which would split Au 5d and Sn 5p."], "structure": {"cell": {"a": 4.331, "b": 4.812, "c": 11.834}, "sites": [["Sr", "1a", 0, 0, 0], ["Sr", "1b", 0, 0.5, 0.2873], ["Sr", "1c", 0.5, 0, 0.5014], ["Sr", "1d", 0.5, 0.5, 0.7747], ["Au", "1a", 0, 0, 0.7126], ["Au", "1b", 0, 0.5, 0.567], ["Au", "1c", 0.5, 0, 0.2208], ["Sn", "1d", 0.5, 0.5, 0.0669]], "relaxed_in": "r²SCAN", "starting_structure": "a calculated one from the Alexandria database"}, "values": {"filled_shells": {"Au 5d": {"electrons_per_atom": 9.8, "centre_eV": -4.61, "lower_mark_eV": -5.4, "upper_mark_eV": -4.0}, "Sn 5s": {"electrons_per_atom": 1.7, "centre_eV": -6.99, "lower_mark_eV": -7.9, "upper_mark_eV": -3.2}, "Sn 5p": {"electrons_per_atom": 3.9, "centre_eV": -1.49, "lower_mark_eV": -4.2, "upper_mark_eV": -0.3}}, "states_at_the_fermi_level_per_eV_per_atom": 0.65, "mean_states_per_eV_per_atom_in_ranges_from_the_fermi_level": {"−1.5 to 0 eV": 0.46, "−0.3 to 0 eV": 0.54, "0 to 0.3 eV": 0.66, "0 to 1.5 eV": 0.64}, "shares_at_the_fermi_level_percent": {"Sr 4d": 46, "Sn 5p": 19, "Au 5d": 2, "the rest": 32}, "states_at_the_fermi_level_per_eV_per_atom_of_its_element": {"Sr 4d": 0.6, "Au 5d": 0.04, "Sn 5s": 0.018, "Sn 5p": 0.99}}, "ground_state": {"method": "r²SCAN", "program": "our DFT code", "energy_above_hull_meV_per_atom": 52, "magnetic_order": "none"}, "notes_on_the_results": {"notes": ["Within 1.5 eV of the Fermi level the density of states, per eV and atom and averaged over about 0.1 eV, is highest (0.86) at +0.45 eV. Within 1.5 eV of the Fermi level it is lowest (0.27) at −0.95 eV."]}, "run_times": {"this_property": ["Our DFT code, r²SCAN single point with density of states, 2 runs (8 atoms, 192 k-points, 1,260-point k-mesh for the density of states): 47 to 60 s each on 16 vCPUs (AMD EPYC).", "Of these, the runs added for the analysis of the shells (methods run: r²SCAN) used 16 vCPU-minutes.", "Of these, the runs added for the analysis of the Fermi level (methods run: r²SCAN) used 13 vCPU-minutes.", "A calculation may also rest on runs that weren't added for it."]}}